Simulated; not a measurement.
{"formula": "Nb2CAs", "space_group": "P6_3/mmc", "property": "relaxed structure and ground state", "method": {"name": "vdW-DF3-opt2", "program": "VASP 6.6.1", "in_general": "The crystal is relaxed with density functional theory in VASP, a plane-wave PAW code, using vdW-DF3-opt2, a nonlocal van der Waals functional, with spin. DFT starts from a learned potential's guess (PET-MAD or PET-OMat) where that lies near the starting structure, and from the starting structure too where the guess goes far. A few collinear magnetic orders are tried wherever a moment survives, and the relaxation keeps the starting symmetry unless such an order lowers it. All this is at 0 K, for perfectly ordered crystals, without zero-point energy, spin–orbit coupling or a Hubbard U. VASP gives the energies, forces and stresses, and our own optimiser moves the atoms and the cell, with the stress corrected for the finite cutoff."}, "values": {"volume_Å3_per_atom": 14.26, "density_g_per_cm3": 7.94, "formation_energy_eV_per_atom": -0.716, "band_gap_eV": 0.0, "magnetic_order": "none"}, "structure": {"cell": {"a": 3.323, "c": 11.933}, "sites": [["Nb", "4f", "1/3", "2/3", 0.5943], ["C", "2a", 0, 0, 0], ["As", "2c", "1/3", "2/3", 0.25]], "relaxed_in": "vdW-DF3-opt2", "starting_structure": "a calculated one from the Materials Project", "before_relaxation": {"space_group": "P6_3/mmc", "cell": {"a": 3.357, "c": 11.932}, "sites": [["Nb", "4f", "1/3", "2/3", 0.5947], ["C", "2a", 0, 0, 0], ["As", "2c", "1/3", "2/3", 0.25]]}}, "notes_on_the_results": {"notes": ["Relaxed Nb₂CAs: space group P6_3/mmc, 8 atoms in the primitive cell, 14.26 Å³ per atom, 7.94 g/cm³", "Neighbours: Nb has 3 C at 2.22 Å, 3 As at 2.67 Å and 9 Nb (3 at 2.96 and 6 at 3.32 Å) [NbC₃As₃ octahedron, angles 77 to 97°]. C has 6 Nb at 2.22 Å. As has 6 Nb at 2.67 Å.", "Formation energy: −0.716 eV per atom, from bcc Nb (space group Im-3m), graphite (space group P6_3/mmc) and grey As (space group R-3m).", "Magnetism: no moments. No lower state came from starting with parallel spins.", "Band gap (vdW-DF3-opt2): none, so it is a metal. The density of states at the Fermi level, averaged over about 0.1 eV, is 0.38 per eV per atom."]}, "run_times": {"this_calculation": ["VASP, vdW-DF3-opt2 single point, 4 runs (8 atoms): from 35 s (300 k-points, light settings) to 73 s (72 k-points, spin-polarised, light settings) on 16 vCPUs, summing to 4.0 min.", "The learned potential PET-OMat, finite-difference Hessian to precondition DFT's relaxation, 2 runs (8 atoms): 11 to 12 s each on 4 vCPUs (AMD EPYC).", "VASP, vdW-DF3-opt2 relaxation, 2 runs (8 atoms): 93 s (243 k-points, 4 steps) and 4.7 min (576 k-points, 3 steps) on 16 vCPUs.", "VASP, vdW-DF3-opt2 single point with band energies (8 atoms, 576 k-points, bands at 108 k-points): 2.0 min on 16 vCPUs (Intel Xeon).", "Together these used 3.3 vCPU-hours."]}}